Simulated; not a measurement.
{"formula": "CaYb2O4", "space_group": "Pnma", "property": "band gap and magnetic moments under pressure", "method": {"name": "r²SCAN, from cells of slightly less and more volume with the shape and atoms relaxed, at 0 K", "program": "dft", "known_error": "In our tests of r²SCAN on nine mostly stiff crystals without moments, the gap's dE/d ln V was on average 1.0 eV from the measured one and its dE/dP 7 meV per GPa, though a soft crystal's error per GPa can be many times that, and those tests say nothing of a magnet's slopes."}, "notes": ["The slopes leave out spin–orbit coupling, which can change them.", "The remaining notes are on the crystal's structure and ground state.", "r²SCAN binds trivalent Yb too weakly, by about 0.6 eV for each Yb atom beyond its usual error, and divalent YbCl₂ by 0.4, in our tests against measurement. It also puts Yb's filled 4f levels too high, which narrows the gap of a compound of divalent Yb or closes it.", "Beside the open 4f shell of trivalent Ce, Eu or Yb, the gap in r²SCAN usually opens at the 4f levels, and was 4 to 8 times too narrow in our tests on five oxides.", "With spin–orbit coupling a gap in r²SCAN is usually too narrow, so it needn't be nearer the real one than the gap without.", "r²SCAN can choose the wrong magnetic order, or give one to a crystal that really has none."], "caution": "Some of these results are doubtful; see the notes after them.", "values": {"gap_slope_with_pressure_meV_per_GPa": -7.4, "gap_slope_with_log_volume_eV": 0.84, "least_direct_gap_slope_with_log_volume_eV": 0.46, "log_moment_slope_with_log_volume": 0.0, "hydrostatic_bulk_modulus_GPa": 115}, "structure": {"cell": {"a": 9.685, "b": 3.311, "c": 11.54}, "sites": [["Ca", "4c", 0.2458, 0.25, 0.1474], ["Yb", "4c", 0.082, 0.25, 0.3878], ["Yb", "4c", 0.0749, 0.25, 0.8886], ["O", "4c", 0.0753, 0.25, 0.5815], ["O", "4c", 0.2835, 0.25, 0.816], ["O", "4c", 0.3648, 0.25, 0.518], ["O", "4c", 0.5011, 0.25, 0.2891]], "relaxed_in": "r²SCAN", "starting_structure": "a measured one from the Crystallography Open Database"}, "ground_state": {"method": "r²SCAN", "program": "dft", "energy_above_hull_meV_per_atom": 40, "band_gap_eV": 0.49, "band_gap_with_spin_orbit_eV": 0.31, "magnetic_order": "ferromagnetic", "kind_of_order_is_decided_in_this_method": false}, "notes_on_the_results": {"notes": ["With 2% less and more volume (steps of 0.02 in ln V), and the shape and atoms relaxed, in the same magnetic order, the pressure changes by +2.32 and −2.27 GPa, which is a bulk modulus of 115 GPa. Each 1% of volume changes a by 0.52%, b by 0.16% and c by 0.33%.", "The r²SCAN gap changes by −17 meV when squeezed and by +17 meV when stretched, so dE/d ln V is 0.84 eV and dE/dP is −7.4 meV per GPa.", "The least direct gap changes by −9 meV when squeezed and by +9 meV when stretched, so its dE/d ln V is 0.46 eV and its dE/dP is −4.0 meV per GPa.", "The integral of the spin density's size, which is 0.30 μB per atom, changes by −0.01% when squeezed and by 0.00% when stretched, so d ln m/d ln V is 0.00. The net moment doesn't change.", "A slope of under 1 eV in the volume is within the method's error, so even its sign is unsure.", "The remaining notes are on the crystal's structure and ground state.", "The magnetic order is undecided, since the lowest states are too close to rank with confidence.", "The ground state's band edges weren't searched for again with spin–orbit coupling, so its gap with that may be too wide."]}, "run_times": {"this_property": ["r²SCAN relaxation in a fixed cell, 8 runs (28 atoms, 108 k-points, spin-polarised): from 3.8 min (1 step) to 21 min (6 steps) on 16 vCPUs, summing to 79 min.", "r²SCAN single point with band energies, 3 runs (28 atoms, 108 k-points, bands at 37 k-points, spin-polarised): 42 to 60 s each on 16 vCPUs, summing to 2.5 min.", "Together these used 22 vCPU-hours."]}}